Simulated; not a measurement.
{"formula": "GaP", "space_group": "P6_3mc", "property": "core-level binding energy in X-ray photoemission", "of": {"line": "P 2p3/2"}, "method": {"name": "HSE06 without the valence electrons' spin–orbit coupling, with a core electron taken out of one atom in a supercell of 48 atoms, and the valence electrons relaxed (ΔSCF)", "program": "dft", "known_error": "In our tests without moments, this calculation in HSE06 missed 25 measured lines of B to Ti by 0.45 eV on average, mostly on the low side."}, "notes": ["The hole leaves the supercell charged. The DFT code adds 0.23 eV for its periodic images, with the electrons' permittivity of 9.1 to 9.4 that it gives in r²SCAN.", "Counted from the valence band's top, an energy tells as much of that top as of the atom's charge, and a spectrum that is counted from the Fermi level would lie higher.", "The energies are the calculation's own, with no measured line to set their scale. In the supercell, the DFT code's search for a lower state of the electrons was off. Satellites, vibrations and surfaces are left out.", "The remaining notes are on the crystal's structure and ground state.", "The gap in r²SCAN is typically 20 to 30% too narrow, by our tests."], "values": {"binding_energy_from_the_valence_band_top_eV": 128.12, "counted_from": "the valence band's top"}, "structure": {"cell": {"a": 3.843, "c": 6.334}, "sites": [["Ga", "2b", "1/3", "2/3", 0], ["P", "2b", "1/3", "2/3", 0.3739]], "relaxed_in": "r²SCAN", "starting_structure": "a calculated one from the Open Quantum Materials Database"}, "ground_state": {"method": "r²SCAN", "program": "dft", "energy_above_hull_meV_per_atom": 10, "magnetic_order": "none"}, "notes_on_the_results": {"notes": ["The same calculation in plain r²SCAN gives 130.21 eV. Part of that difference is the core's own, and alike in all of the element's crystals.", "The remaining notes are on the crystal's structure and ground state.", "The crystal lies 10 meV per atom above another structure of this formula, a measured one (COD 9008846) in space group F-43m."]}, "run_times": {"this_property": ["HSE06 single point (4 atoms, 144 k-points): 7 s on 16 vCPUs (AMD EPYC).", "r²SCAN DFPT permittivity and Born charges with their ground state (4 atoms, 320 k-points, 1,568-point k-mesh for the field's response in a reduced basis): 75 s on 4 vCPUs (AMD EPYC).", "pydefect, image-charge correction: 2 s on 4 vCPUs (Intel Xeon).", "HSE06 ΔSCF core-level binding energy from a ground state and a spin-polarised core-hole run (48 atoms, 9 k-points): 56 min on 32 vCPUs (Intel Xeon).", "r²SCAN single point (4 atoms, 108 k-points): 2 s on 4 vCPUs (AMD EPYC).", "r²SCAN ΔSCF core-level binding energy from a ground state and a spin-polarised core-hole run (48 atoms, 9 k-points): 38 s on 16 vCPUs (AMD EPYC).", "Together these used 30 vCPU-hours."]}}